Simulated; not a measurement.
{"conductor": "RuAl (CsCl type)", "space_group": "Pm-3m (221)", "shape": "a free-standing wire along [100]", "atoms_in_the_bare_cut's_repeat": "Al3Ru3", "nominal_diameter_nm_at_r²SCAN's_lattice": 0.58, "series": ["The wires of RuAl (CsCl type) along [100]"], "about": "The ballistic conductance counts the channels that are open along the current, with the atoms at rest. It's the most that this perfect periodic structure could pass, with ideal contacts, and isn't a resistivity: a real line conducts far less once it's longer than a mean free path, and roughness can scatter its surface's states most.", "method": "Plane-wave PAW DFT in VASP, in r²SCAN, PBEsol and RPBE, at 450 eV, with the datasets Al and Ru_pv, about 11 Å of vacuum and no dipole correction. The structure is r²SCAN's, and in PBEsol and RPBE it's scaled evenly to that method's own bulk volume, without being relaxed again. The self-consistent run, which gives the work function, has a Gaussian smearing of 0.06 eV, and k-points that span 60 Å or more. In its fixed potential we took the bands and their slopes at 90 k-points in r²SCAN, on a mesh that is 5 times as fine near the Fermi level. Our own script then continued each level linearly across its cell of that mesh, found the chemical potential at 300 K, and averaged the number of open channels over the electrons' energies. The bulk's values are calculated likewise, along the same direction. The nominal diameter and cross-section are those of a cylinder that holds the conductor's atoms at the bulk's mean volume for an atom. The excess energy is at 0 K, over as much of the bulk crystal as its atoms make. 1 fΩ m² is 10⁻¹⁵ Ω m², and one quantum is 77.5 µS.", "structure_found_by": "Of the round cuts of about this diameter through the crystal, we took the one that breaks the fewest bonds for its girth and keeps near the formula, by a count of bonds and not by DFT. It keeps r²SCAN's bulk lattice along its axis, in the shortest repeat. PBEsol relaxed all its atoms, both as cut and from a shaken start with no symmetry. The shaken one ended no lower, to within 4 meV, so r²SCAN then relaxed the other. Longer repeats and other packings weren't searched, so it needn't be the lowest form, and a real wire might reconstruct or break up. r²SCAN's relaxation has 0.1 eV of smearing, and k-points that span 40 Å or more. With those it also tried a start with parallel moments and one with mixed signs. The cell is 0.064 eV lower with moments, so it was relaxed again with them, and the other methods start from those. Each method's final run also started from larger moments, whose state is taken, with no further relaxation, if it's over 3 meV lower. r²SCAN was also searched again with its final run's settings, from parallel and mixed moments, and the lowest settled state is taken if it's over 3 meV lower, in that method alone and with no further relaxation. Another magnetic order may be lower still.", "tests": "Our sums gave free electrons' exact conductance within 1% in one, two and three dimensions, but they can miscount at a node or a small gap, usually upwards, unless the mesh there is very fine. Several metals' bulk conductances are within about 1% of those that a second code, our DFT code, gave by another method, and CoSi's and CuAl2's within 3%. A finer mesh moved most tested bulks' by at most about 1%. In six wires, of Cu, Ru, Mo, NiAl, CoSi and NbAs, a cutoff of 600 eV, 5 Å more vacuum or denser k-points in the self-consistent run moved r²SCAN's conductance by at most 1.3%, its excess energy by 0.2% and its work function by 0.09 eV (2%). Two other settings matter more. ", "lab_check": "The conductance hasn't been checked against measurements. The work functions missed our check, on 24 clean faces of ten elements, in films of 1.5 nm or more, against Derry, Kern and Worth's recommended values (as arXiv:1902.07811 quotes them). On average r²SCAN's were 0.28 eV (5.9%) off, PBEsol's 0.20 eV (4.2%) and RPBE's 0.41 eV (8.7%), mostly too low, where our mark was 5%. Their changes between faces were 38 to 43% off, against a mark of 35%, though about 89% had the right sign.", "doubts": ["Some of these results are doubtful; see the notes after them."], "results": {"r²SCAN": {"ballistic_conductance_along": {"[100]": {"in_quanta_of_2e2_over_h": 4.82, "per_area_of_the_cross_section_per_fOhm_m2": 1.4, "the_bulk's_per_fOhm_m2": 1.27, "over_the_bulk's": 1.1, "quanta_with_the_chemical_potential_shifted_by_eV": {"-0.2": 4.69, "-0.1": 4.96, "+0.1": 4.98, "+0.2": 5.71}, "percent_in_the_up_spin": 41, "conductivity_over_the_bulk's_if_all_states_had_one_lifetime": 0.967}}, "density_of_states_at_the_chemical_potential_per_eV_and_atom_of_the_conductor": 0.658, "the_bulk's_density_of_states": 0.773, "work_function_eV": 4.15, "excess_energy_eV_per_atom": 1.608, "excess_energy_per_nominal_surface_J_m2": 2.83, "moments_in_the_atoms'_spheres_muB": {"least": -0.03, "most": 0.59, "sum": 1.59}}, "PBEsol": {"lengths_scaled_by": 0.9978, "ballistic_conductance_along": {"[100]": {"in_quanta_of_2e2_over_h": 5.52, "per_area_of_the_cross_section_per_fOhm_m2": 1.61, "the_bulk's_per_fOhm_m2": 1.28, "over_the_bulk's": 1.26, "quanta_with_the_chemical_potential_shifted_by_eV": {"-0.2": 6.63, "-0.1": 6.05, "+0.1": 5.33, "+0.2": 4.46}, "percent_in_the_up_spin": 37, "conductivity_over_the_bulk's_if_all_states_had_one_lifetime": 0.897}}, "density_of_states_at_the_chemical_potential_per_eV_and_atom_of_the_conductor": 1.24, "the_bulk's_density_of_states": 0.794, "work_function_eV": 4.23, "excess_energy_eV_per_atom": 1.673, "excess_energy_per_nominal_surface_J_m2": 2.96, "moments_in_the_atoms'_spheres_muB": {"least": -0.01, "most": 0.36, "sum": 0.97}}, "RPBE": {"lengths_scaled_by": 1.0125, "ballistic_conductance_along": {"[100]": {"in_quanta_of_2e2_over_h": 4.85, "per_area_of_the_cross_section_per_fOhm_m2": 1.37, "the_bulk's_per_fOhm_m2": 1.24, "over_the_bulk's": 1.11, "quanta_with_the_chemical_potential_shifted_by_eV": {"-0.2": 6.31, "-0.1": 5.34, "+0.1": 5.47, "+0.2": 4.7}, "percent_in_the_up_spin": 36, "conductivity_over_the_bulk's_if_all_states_had_one_lifetime": 0.858}}, "density_of_states_at_the_chemical_potential_per_eV_and_atom_of_the_conductor": 1.04, "the_bulk's_density_of_states": 0.855, "work_function_eV": 4.03, "excess_energy_eV_per_atom": 1.396, "excess_energy_per_nominal_surface_J_m2": 2.4, "moments_in_the_atoms'_spheres_muB": {"least": -0.01, "most": 0.44, "sum": 1.24}}, "PBEsol+SOC": {"no_result": "It's magnetic in PBEsol, and we added spin–orbit coupling only where there are no moments."}}, "agreement_on_the_conductance_per_area": {"[100]": {"range_across_methods_as_percent_of_their_mean": 16, "it_is": "above the bulk's in every method"}}, "inside_the_wire": {"about": "In r²SCAN. The shares of the conductance along [100] weigh each state by its projections on the atoms' spheres, which favour d orbitals.", "a_bond_joins_atoms_of_the_ideal_cut_within_A": 3.1, "percent_of_the_bulk's_bonds_lost": 43, "mean_change_in_a_bond's_length_percent": -2.8, "widest_distance_across_between_nuclei_A": 4.4, "percent_of_atoms_that_lost_a_bond": 100, "percent_of_the_conductance_on_those": 100}, "structure_in_r²SCAN": {"repeat_A": [[2.983, 0.0, 0.0]], "currents'_directions": {"[100]": [1.0, 0.0, 0.0]}, "atoms_A": [["Ru", 0.0, 3.14, 6.014], ["Al", 1.492, 4.656, 7.529], ["Al", 1.492, 1.864, 7.514], ["Ru", 0.0, 3.2, 8.921], ["Al", 1.492, 4.642, 4.738], ["Ru", 0.0, 6.048, 6.074]], "their_moments_muB": [0.52, -0.02, -0.02, 0.66, -0.02, 0.66]}, "notes_on_the_results": {"doubts": ["It has moments in r²SCAN, unlike the bulk in these runs. r²SCAN tends to overestimate a metal's moments, so they may be too large or spurious."]}, "run_times": ["r²SCAN relaxation of a bulk crystal, in VASP (2 atoms): 20 s on 16 vCPUs (AMD EPYC).", "r²SCAN bands of a bulk crystal, in VASP (2 atoms): 431 s on 16 vCPUs (Intel Xeon).", "PBEsol relaxation of a bulk crystal, in VASP, 2 runs (2 atoms): 6 to 12 s each on 16 vCPUs (AMD EPYC, Intel Xeon).", "PBEsol bands of a bulk crystal, in VASP (2 atoms): 132 s on 16 vCPUs (Intel Xeon).", "RPBE relaxation of a bulk crystal, in VASP, 2 runs (2 atoms): 7 to 16 s each on 16 vCPUs (AMD EPYC).", "RPBE bands of a bulk crystal, in VASP (2 atoms): 176 s on 16 vCPUs (Intel Xeon).", "PBEsol bands with spin–orbit coupling of a bulk crystal, in VASP (2 atoms): 924 s on 16 vCPUs (AMD EPYC).", "PBEsol relaxation of a wire, in VASP, 2 runs (6 atoms): 36 to 74 s each on 16 vCPUs (AMD EPYC).", "r²SCAN relaxation of a wire, in VASP, 2 runs (6 atoms): 78 to 130 s each on 16 vCPUs (AMD EPYC, Intel Xeon).", "r²SCAN single point of a wire, in VASP, 5 runs (6 atoms): 80 to 1,285 s each on 16 vCPUs (AMD EPYC, Intel Xeon).", "r²SCAN bands of a wire, in VASP (6 atoms): 724 s on 16 vCPUs (Intel Xeon).", "r²SCAN single point of a bulk crystal, in VASP (2 atoms): 65 s on 16 vCPUs (AMD EPYC).", "PBEsol bands of a wire, in VASP (6 atoms): 302 s on 16 vCPUs (AMD EPYC).", "PBEsol single point of a wire, in VASP (6 atoms): 53 s on 16 vCPUs (AMD EPYC).", "PBEsol single point of a bulk crystal, in VASP (2 atoms): 18 s on 16 vCPUs (AMD EPYC).", "RPBE bands of a wire, in VASP (6 atoms): 234 s on 16 vCPUs (AMD EPYC).", "RPBE single point of a wire, in VASP (6 atoms): 53 s on 16 vCPUs (AMD EPYC).", "RPBE single point of a bulk crystal, in VASP (2 atoms): 31 s on 16 vCPUs (AMD EPYC)."]}